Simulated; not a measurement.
{"step": "SiH2Cl2* → SiH2Cl* + Cl*", "face": "Mo₃Si(110)", "about": "Part of a network of reactions for the thermal atomic layer deposition of Mo3Si on itself. The slab was cut from the crystal at rev-vdW-DF2's lattice (a = 4.891 Å), and is 6.7 Å thick, with its lowest 44% of atoms held and Si outermost. In rev-vdW-DF2 it had the lowest surface energy of 15 endings of 5 low-index faces that aren't polar, each in its smallest cell, at chemical potentials midway between those of the film's equilibria with its two neighbouring solids. In rev-vdW-DF2's tests of this slab with Cl, CO and an adatom, a finer k-mesh than the energies' moved an energy of adsorption by up to 0.008 eV (0.5%), a wider cell (where the site was the same) by 0.005 eV (0.3%), and more held layers by 0.05 eV (3.1%), where the percentages are of those energies' mean size.", "method": "Plane-wave PAW DFT in our DFT code. rev-vdW-DF2 made the structures and vibrations, from starts that learned potentials proposed, and r²SCAN+rVV10, optB88-vdW and RPBE are single points on those structures. optB88-vdW is close kin to rev-vdW-DF2, so their agreement shows little, and RPBE has no dispersion, so it binds large fragments too weakly. A star marks what is adsorbed. Each fragment is alone in its cell on a clean face, where a film that grows is crowded and rough. Energies are electronic, with no zero-point energy unless they say so. The slab is Mo48Si24, with its lowest 32 atoms held, in a cell of 1.35 nm² by 22.5 Å, with a dipole correction. Its k-mesh is 2×2 shifted for structures and 3×3 shifted for energies, which are extrapolated from a Gaussian smearing of 0.2 eV. Each energy had a search for lower electronic states. rev-vdW-DF2's also tested for a magnet, and the other methods have spin only where it found one. Wavenumbers are with the slab held still, so by the reduced mass the stretch of a bond to one of its atoms is too low, by up to about half where that atom is much the lighter. Reactants and products are each at their lowest found, and apart, from runs that aren't among those timed here. For a metal complex that any cycle doses, a whole silane, H2, O2, O3 and N2O, that is only among the forms in which it lands from the gas. Free molecules and solids were relaxed in rev-vdW-DF2 too, in cells and meshes of their own, and each method has one cutoff for them and the slab. Atoms count as bonded within 1.22 times the sum of their covalent radii plus 0.1 Å, and hollows of different stacking aren't told apart.", "search": "The learned potential PET-MAD began 18 scans and 40 guesses with the bonds half made, and refined the lowest, which it also tried at 24 other places. Another learned potential climbed from 32 copies of the lowest tops. DFT tried 4 of the lowest paths, and a lower one may exist. Moves between sites and conformers are taken to be faster than the step. One calculator jumped between all these structures, which is the likely cause of any warning on its trajectory's energy.", "known_errors": ["Against 15 barriers of small molecules on Ru, Rh, Ir and NiAl, derived from measurements (three are those of functionals that match molecular beams, one of them RPBE), the mean absolute error was 0.41 eV (46% of the mean size) in rev-vdW-DF2, 0.50 (55%) in r²SCAN+rVV10, 0.35 (39%) in optB88-vdW and 0.16 (18%) in RPBE. On average rev-vdW-DF2 put the 7 from the gas 0.56 eV (77%) too low, the 5 splittings on the surface 0.29 eV (31%) too low and the 3 recombinations 0.28 eV (22%) too high. In rev-vdW-DF2, 29 differences between them of over 0.2 eV (0.87 on average) were 58% off, and 86% had the right sign. So rev-vdW-DF2 missed our pass mark (0.2 eV and 25%, with differences under 50% off and 85% right in sign). RPBE met it. Trends between faces are barely tested. No measured case had a halogen, a precursor or a large ligand, or was on Mo or a silicide.", "A random 162 steps were searched again on PET-MAD alone, about three times as hard and from another seed. In rev-vdW-DF2 its top was over 0.1 eV lower (about 14% of a typical barrier) in 24, and that much higher in 11. Only 10 of the lower ones were converged saddles that lead to the products, and those were at most 0.5 eV lower.", "As a test of the program alone, VASP made r²SCAN+rVV10 single points on the same structures for 1099 steps of smaller fragments without spin. Its barriers differed from our DFT code's by a mean 0.004 eV (0.6% of their mean size), and by at most 0.03."], "outcome": "The top is a saddle that was converged on DFT's forces, with a negative curvature along its mode. DFT relaxations from its two sides gave the structures before and after it. Those could stop at 0.05 eV/Å, so either may be a shelf and no true minimum.", "top_above_the_reactants_eV": {"rev-vdW-DF2": 0.31, "r²SCAN+rVV10": 0.32, "optB88-vdW": 0.33, "RPBE": 0.35, "range": "0.04 eV, 12% of their mean size (0.02 eV without RPBE)"}, "top_above_the_free_molecule_eV": {"rev-vdW-DF2": -1.25, "r²SCAN+rVV10": -1.35, "optB88-vdW": -1.11, "RPBE": -0.42, "range": "0.93 eV, 90% of their mean size (0.24 eV without RPBE)", "signs": "agree"}, "reaction_energy_eV": {"rev-vdW-DF2": 0.11, "r²SCAN+rVV10": 0.23, "optB88-vdW": 0.04, "RPBE": 0.17, "range": "0.19 eV, 138% of their mean size (0.19 eV without RPBE)", "signs": "agree"}, "rates": {"about": "By transition-state theory, at kT/h over the highest in free energy of the top and the two sides, with no tunnelling, diffusion or count of equivalent paths. Where two fragments meet, a constant is per site, and is to be multiplied by both coverages. The adsorbate's atoms vibrate harmonically on a rigid slab, with imaginary modes and those under 50 cm⁻¹ raised to that, which understates the entropy of what is loosely bound.", "°C": [200, 300, 400], "forward": {"rev-vdW-DF2_zero_point_change_to_the_top_eV": -0.02, "rev-vdW-DF2_prefactor_over_the_top_at_300_°C_per_s": "2.7e+12", "log10_rate_constant_per_s": {"rev-vdW-DF2": [9.3, 9.9, 10.3], "r²SCAN+rVV10": [9.3, 9.8, 10.3], "optB88-vdW": [9.1, 9.7, 10.1], "RPBE": [9.0, 9.6, 10.0], "range": [0.3, 0.3, 0.3], "range_without_RPBE": [0.2, 0.2, 0.2]}}, "backward": {"rev-vdW-DF2_zero_point_change_to_the_top_eV": -0.02, "rev-vdW-DF2_prefactor_over_the_top_at_300_°C_per_s": "1.3e+12", "log10_rate_constant_per_s": {"rev-vdW-DF2": [10.1, 10.4, 10.7], "r²SCAN+rVV10": [11.4, 11.5, 11.6], "optB88-vdW": [9.2, 9.7, 10.1], "RPBE": [10.4, 10.7, 10.9], "range": [2.2, 1.8, 1.5], "range_without_RPBE": [2.2, 1.8, 1.5]}}, "from_the_gas": {"about": "Of an ideal gas that is trapped at every collision, and then either leaves or takes this step, on 15 sites a nm².", "collisions_per_site_and_s_at_10_Pa": [8000.0, 7300.0, 6700.0], "log10_chance_per_collision": {"rev-vdW-DF2": [0.0, 0.0, 0.0], "r²SCAN+rVV10": [0.0, 0.0, 0.0], "optB88-vdW": [0.0, 0.0, 0.0], "RPBE": [-0.5, -1.1, -1.5], "range": [0.5, 1.1, 1.5], "range_without_RPBE": [0.0, 0.0, 0.0]}}}, "in_rev-vdW-DF2": {"apart": {"SiH2Cl2*": "Si to 2 Mo and 2 Si; H to 1 Mo (×2)", "Cl*": "Cl to 1 Mo and 1 Si", "SiH2Cl*": "Si to 2 Mo and 2 Si; H to 1 Mo"}, "along_the_path": {"before": {"eV_against_the_top_on_the_structures_mesh": -0.3, "parting_Si2–Cl5_Å": 2.11, "bonded": "Si to 2 Mo and 2 Si; H to 1 Mo (×2)"}, "top": {"eV_against_the_top_on_the_structures_mesh": 0.0, "parting_Si2–Cl5_Å": 2.72, "bonded": "Si to 2 Mo and 2 Si; H to 1 Mo (×2); Cl to 1 Si"}, "after": {"eV_against_the_top_on_the_structures_mesh": -0.19, "parting_Si2–Cl5_Å": 3.52, "bonded": "Si to 2 Mo and 1 Si; H to 1 Mo (×2); Cl to 1 Mo and 1 Si"}}, "at_the_top": {"bonds_to_the_slab_Å": {"Si2–Si(s)": [2.45, 2.78], "Si2–Mo(s)": [2.49, 2.51], "H3–Mo(s)": [1.82], "H4–Mo(s)": [1.84], "Cl5–Si(s)": [2.25]}, "own_bonds_Å": {"Cl1–Si2": 2.05, "Si2–H3": 1.71, "Si2–H4": 1.69, "Si2–Cl5": 2.72}, "bader_charge_e": -0.86, "bader_charges_e": {"Cl1": -0.71, "Si2": 1.53, "H3": -0.49, "H4": -0.5, "Cl5": -0.69}, "work_function_eV": {"clean": 4.7, "with_it": 4.89}, "d_band_centre_of_the_bonded_atoms_when_clean_eV": -0.28, "largest_move_of_a_slab_atom_Å": 0.15, "wavenumbers_cm-1": "84i 75 79 93 138 215 249 262 555 561 574 1065 1101 1509 1545", "structure_Å": "Cl1 0.00 0.00 3.42; Si2 0.62 0.15 1.47; H3 0.35 1.84 1.35; H4 1.40 -1.34 1.38; Cl5 3.08 0.96 2.29; Mo(s) 1.26 -1.29 -0.45; Mo(s) 0.45 1.74 -0.47; Si(s) -1.22 -0.48 -0.02; Si(s) 2.88 0.90 0.05"}}, "run_times": ["a search for a fragment's poses with the learned potential PET-MAD (77 atoms): 263 s on 16 vCPUs (AMD EPYC).", "a search for a step's saddles with the learned potential PET-MAD (77 atoms): 544 s on 16 vCPUs (AMD EPYC).", "rev-vdW-DF2 search for a saddle and its ends in our DFT code, with the learned potential PET-MAD choosing the steps, 2 runs (77 atoms): 431 to 872 s each on 16 vCPUs (AMD EPYC).", "rev-vdW-DF2 relaxation of a slab in our DFT code (72 atoms): 31 s on 16 vCPUs (AMD EPYC).", "rev-vdW-DF2 single point on a slab in our DFT code, with a search for lower electronic states, 3 runs (72 to 77 atoms): 19 to 330 s each on 16 vCPUs (AMD EPYC).", "r²SCAN+rVV10 single point on a slab in our DFT code, with a search for lower electronic states, 2 runs (72 to 77 atoms): 95 to 197 s each on 16 vCPUs (AMD EPYC).", "optB88-vdW single point on a slab in our DFT code, with a search for lower electronic states, 2 runs (72 to 77 atoms): 30 to 68 s each on 16 vCPUs (AMD EPYC).", "RPBE single point on a slab in our DFT code, with a search for lower electronic states, 2 runs (72 to 77 atoms): 39 to 47 s each on 16 vCPUs (AMD EPYC).", "searches for saddles and their ends with a learned potential, and not DFT (77 atoms): 20 s on one shared H100.", "rev-vdW-DF2 force constants of an adsorbate by finite differences in our DFT code (77 atoms): 586 s on 16 vCPUs (AMD EPYC)."]}